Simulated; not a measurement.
{"formula": "RbSbS2", "space_group": "P-1", "property": "point defect", "of": {"defect": "Sb vacancy", "site": ["Sb", "2i", 0.3051, 0.4161, 0.8463]}, "method": {"name": "HSE06 supercell at one k-point, with the atoms held where r²SCAN+rVV10 left them after a search in PBEsol, and corrected for its size", "program": "VASP 6.6.1, with our DFT code for the band gap and the permittivities, and pydefect 0.10.1 for the correction"}, "notes": ["Charges from +3 to −3 were calculated, in a supercell of 48 atoms whose images lie 10.2 Å apart. There, at one mean-value k-point, away from Γ, VASP relaxed 50 defect structures with PBEsol, and then, with r²SCAN+rVV10, the best at each charge that the defect held. A relaxation stops, often at its first step in the second functional, once it is predicted to gain under 4 meV more in the first or 8 meV in the second, and that gain is counted. One that runs out of steps may have up to 50 meV left. The size correction (after Kumagai and Oba) uses a static permittivity of 6 to 46 by axis. Of two sites it is on the one that is lowest at a charge of −3, by 0.51 eV in PBEsol. Its other charges were started only there, and on another site its levels may differ.", "VASP then ran HSE06 on six of the defect's structures and on the perfect cell, with the atoms held. Those are the states that were stable in r²SCAN or might become so, and the hybrid hasn't tested any other charge. The valence-band top is the perfect cell's highest level, moved by r²SCAN's step from its k-point to the true top, and the gap of 2.7 eV is HSE06's by our DFT code. These values leave out spin–orbit coupling, which hardly changes the ground state's gap.", "Only the nearest neighbours are listed, so longer bonds may be left out.", "The remaining notes are on the crystal's structure and ground state.", "A measured crystal that otherwise matches it is reported with a distortion to a lower symmetry, which the calculated one lacks.", "The gap in r²SCAN+rVV10 is typically 20 to 30% too narrow, by our tests."], "caution": "Some of these results are doubtful; see the notes after them.", "structure": {"cell": {"a": 6.45, "b": 6.467, "c": 12.095, "alpha": 101.11, "beta": 99.47, "gamma": 103.97}, "sites": [["Rb", "2i", 0.1702, 0.4361, 0.3466], ["Rb", "2i", 0.2118, 0.8907, 0.0778], ["Sb", "2i", 0.2843, 0.9877, 0.5868], ["Sb", "2i", 0.3051, 0.4161, 0.8463], ["S", "2i", 0.2611, 0.0235, 0.8179], ["S", "2i", 0.2915, 0.3754, 0.6239], ["S", "2i", 0.3056, 0.4226, 0.0922], ["S", "2i", 0.3285, 0.983, 0.3665]], "relaxed_in": "r²SCAN+rVV10", "starting_structure": "a calculated one from the Materials Project"}, "values": {"host_band_gap_eV": 2.69, "stable_charges": null, "transition_levels": [{"charges": "+3/+1", "above_valence_band_eV": null, "below_conduction_band_eV": null}, {"charges": "+1/-1", "above_valence_band_eV": null, "below_conduction_band_eV": null}, {"charges": "-1/-3", "above_valence_band_eV": 1.74, "below_conduction_band_eV": 0.95}]}, "ground_state": {"method": "r²SCAN+rVV10", "program": "our DFT code", "energy_above_hull_meV_per_atom": 0, "magnetic_order": "none"}, "notes_on_the_results": {"notes": ["As the Fermi level rises through the gap, the defect's charge seems to go from +3 to +1, then −1, then −3. (+3/+1) isn't settled: at a charge of +2, its electron might trap itself in so polar a crystal, and no distortion that would trap it was calculated. Whatever that state's energy, the charges +3 and +1 cross 0.21 eV above the valence-band top and 2.48 eV below the conduction-band bottom. The charge of +1 may not be stable at all, since the state at a charge of +2 may lie lower. (+1/−1) isn't settled: at a charge of 0, its hole might trap itself in so polar a crystal, and no distortion that would trap it was calculated. Whatever that state's energy, the charges +1 and −1 cross 1.26 eV above the valence-band top and 1.43 eV below the conduction-band bottom, so the acceptor level is at least that deep. The charge of +1 may not be stable at all, since the state at a charge of 0 may lie lower. (−1/−3) lies 1.74 eV above the valence-band top and 0.95 eV below the conduction-band bottom. It takes more than one electron at once (negative U), and there the charge −2 lies 0.48 eV higher.", "Counting from the valence-band top, the study from r²SCAN+rVV10's energies, in the same gap, has (+3/+1) unsettled at 0.11 eV; (+1/−1) unsettled at 1.13 eV; (−1/−3) at 1.66 eV.", "At a charge of −3, one S atom nearby moves 1.1 Å away from the site, and then has 2 Sb at 2.47 to 3.06 Å and 3 Rb at 3.24 to 3.31 Å. At a charge of −1, one S atom nearby moves 1.7 Å towards the site, and then has 1 S at 2.05 Å, while one other S atom moves 0.9 Å away from the site. At a charge of +1, one S atom nearby moves 2.4 Å, into the empty site, and then has 2 S at 2.06 to 2.09 Å. At a charge of +3, one S atom nearby moves 1.8 Å towards the site, and then has 2 S at 2.02 to 2.11 Å, while one other S atom moves 1.4 Å, and 4 atoms have between them formed 3 S–S bonds of 2.02 to 2.11 Å.", "At a charge of −3, HSE06 leaves a force of 0.7 eV/Å, net of any in the perfect cell, on an atom, so that state might gain up to some tenths of an eV by relaxing.", "At a charge of +3, +1 and −3 at least one starting structure didn't settle, or rearranged the whole cell, and is left out. At a charge of −1 or above, the vacancy's holes can bond the anions around it in many ways. So further starting structures brought those anions together, or moved one towards the empty site. The most promising new structures, if any, were also relaxed in r²SCAN+rVV10, and count where it finds them clearly lower. A still lower one isn't ruled out.", "HSE06 often makes so wide a gap too narrow, by a few tenths of an eV or, in the widest, by over 2 eV, so levels may lie further from one edge or both than is given, and one just inside the true gap may be missed.", "The remaining notes are on the crystal's structure and ground state.", "Only estimates put some other structures of this formula higher, so one may still be lower. They rest partly on a stored DFT result in our DFT code's r²SCAN, shifted by a fit to the scale of our DFT code's r²SCAN+rVV10, and partly on a structure that a learned potential relaxed, and DFT didn't."], "on_the_method": {"known_error": "This sort of defect wasn't checked systematically, but donors' levels deeper than 0.1 eV were 0.3 eV from measured ones on average, and anion vacancies' 0.5 eV."}}, "run_times": {"this_property": ["Our DFT code, r²SCAN single point (16 atoms, 24 k-points): 12 s on 4 vCPUs (AMD EPYC).", "Our DFT code, r²SCAN single point (16 atoms, 100 k-points): 13 s on 16 vCPUs (AMD EPYC).", "Our DFT code, r²SCAN single point with band energies, 3 runs (16 atoms, 24 k-points): from 10 s (bands at 15 k-points) to 16 s (bands at 109 k-points) on 16 vCPUs (AMD EPYC), summing to 38 s.", "Our DFT code, HSE06 single point with band energies (16 atoms, 24 k-points, bands at 4 k-points): 2.9 min on 32 vCPUs (Intel Xeon).", "Our DFT code, r²SCAN single point with band energies (16 atoms, 50 k-points, bands at 4 k-points): 7 s on 16 vCPUs (AMD EPYC).", "Our DFT code, r²SCAN DFPT Γ-point phonons, permittivity and Born charges with their ground state (16 atoms, 40 k-points, further k-points of its own for the field's response): 43 s on 16 vCPUs (AMD EPYC).", "Our DFT code, r²SCAN DFPT Γ-point phonons with their ground state (16 atoms, 160 k-points): 4.2 min on 16 vCPUs (Intel Xeon).", "pydefect, finite-size charge corrections, 71 runs: 2 to 5 s each on 4 vCPUs, summing to 2.9 min.", "Its runs, timed or not, include those on the perfect crystal, and the semilocal search for the defect's structures."]}}